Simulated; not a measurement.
{"property": "hyperfine couplings of a paramagnetic defect, as ESR and ENDOR would see them", "host": "4H-SiC", "formula": "SiC", "defect": "As on a site of Si next to a vacancy of Si", "symbol": "As_Si–v_Si", "charge": -1, "spin_S": "1", "lies_on": "the quasi-cubic site of Si and the quasi-cubic site of Si", "method": "Every coupling is calculated by DFT, and not measured, in the plane-wave PAW program VASP 6.6.1 (a patched build), with the tensors as in Szász, Hornos, Marsman and Gali (Phys. Rev. B 88, 075202). Each is under its method's name: the screened hybrid HSE06; DD-PBE0, an unscreened hybrid with a share of 1/ε∞ = 0.151 of exact exchange (with ε∞ from r²SCAN in our DFT code); the meta-GGA r²SCAN; or the GGA PBEsol. With less exact exchange a trapped carrier tends to spread further. The cell has 160 sites, on r²SCAN's lattice from our DFT code, with the Γ point alone, a cutoff of 400 eV and the PAW files As_GW, C and Si_GW. The starting structure and the spin came from an earlier search over sites, shapes and spins, in r²SCAN and HSE06 in our DFT code. HSE06 relaxed it at that spin, aiming at forces under 0.05 eV/Å. Each method was then made self-consistent at that one structure and spin, from HSE06's orbitals. To show the one k-point's error, which is probably smaller in the hybrids, PBEsol was also run on a 2×2×2 Monkhorst–Pack mesh. The contact term includes VASP's perturbative term for the core's polarisation at C, which VASP finds with a GGA's potential in every method. It leaves out the frozen core's polarisation at As and Si. The calculation is scalar-relativistic, with no spin–orbit coupling, and so has no g shift and no orbital term. It has no vibrations either. Nuclear spins, moments and abundances are from EasySpin's table, after Stone (IAEA INDC(NDS)-0658 and 0650).", "lab_check": "For nuclei other than transition-metal guests' own, the method passed its check against 73 measured couplings of 45 centres: HSE06's median error in a coupling's size was 7%, with 65 within 30%. DD-PBE0's was 7%, r²SCAN's 10% and PBEsol's 19%. HSE06's median error in 16 measured quadrupole couplings' sizes was 8%, and 58 of 71 centres had the point group of their source's model. Signs weren't checked, and many of the measured values were read from abstracts or from others' tables. Another 8 measured centres have no finished calculation.", "known_error": "In tests in HSE06 on a few centres, the largest coupling of the atom with the most spin changed by up to 7% in a cell twice as large (5 centres, in SiC, AlN, Si₃N₄ and HfO₂), by up to 3% with a higher cutoff and finer grids (9 centres), and by under 1% when relaxed further (10). In the first two of those tests, weaker couplings changed by up to 11% and 6%. All of those were at the Γ point. For five more centres in smaller cells of InGaZnO₄, In₂O₃ and ZnO, three of them at a mean-value point, the higher cutoff and finer grids changed none by over 4%. In narrower gaps the spin reaches further, and the errors are larger: for Se⁺ in Si, in PBEsol, 512 sites on a mesh changed the nearest Si's coupling by about 20%, and a weaker one by over a factor of two. Each PAW file was tested on a few small radicals or free ions, against all-electron X2C in PySCF in the same functional, with the coupling's operator by our own code. Each isotope below has VASP's error in a for the worst test with s-like spin, and for the worst with pure p or d spin, whose a comes from polarisation alone, where there was such a test. Those errors are percentages of the all-electron HSE06 value, and a positive one lies on the side away from zero. With p or d spin, much of r²SCAN's and PBEsol's difference from HSE06 in a is this error in the core's treatment, so b and the atoms' spins compare the functionals more fairly. The field gradients weren't tested in that way. Quadrupole couplings of B, Zn, Ga, Ge and In may be somewhat off. Searching 61 defects again, with three times the random moves, found a lower state at 7 of their 183 stable charges (4%).", "definitions": "Couplings are for H = S·A·I, with the state's whole spin S, and include the sign of the isotope's magnetic moment. The isotropic part a is the contact term. The axial part b is half of the dipolar principal value of largest size, so an axial tensor has a + 2b along its axis and a − b across it. At g = 2, 28.0 MHz splits a line by 1 mT. Vzz is the electric field gradient's principal value of largest size, and η is |Vxx − Vyy|/|Vzz|. In the methods other than HSE06, b and Vzz are from the principal values whose axes lie nearest to HSE06's. An atom's spin is the net spin, in electrons, of all the space that is nearer to it than to any other atom, so a vacancy's is shared among its neighbours. The parts by angular momentum are those within its PAW sphere, which misses much of a diffuse orbital and can take in some of a neighbour's. Places are in Å from the defect's middle. They and the axes are in the Cartesian frame of the primitive cell below. A small v is a vacancy.", "notes": ["Another state, with Sz = 0, was relaxed too, and in HSE06 lies 0.02 eV above this one. That one has opposed spins, and so is a mixture of spin states, whose own energies usually lie further apart."], "structure_in_HSE06": {"in_words": "One As lies on a 4-fold site of Si, with 4 C at 1.82 to 1.95 Å. A 4-fold site of Si is empty, 3.03 Å from the As.", "atoms_as_element_x_y_z_spin": ["As 0.77 1.30 -0.01 0.00", "C 0.91 -0.37 -0.70 0.04", "C -0.79 2.26 -0.63 0.00", "C 0.77 1.36 1.93 0.00", "C 2.34 2.29 -0.61 0.00", "C -0.79 -1.31 2.03 0.21", "C -2.47 -0.33 -0.68 0.66", "C -0.78 -3.27 -0.68 0.68"]}, "spin_on_all_atoms_by_element": {"HSE06": {"As": 0.0, "C": 1.9, "Si": 0.1}, "DD-PBE0": {"As": 0.0, "C": 1.88, "Si": 0.12}, "r²SCAN": {"As": 0.0, "C": 1.91, "Si": 0.09}, "PBEsol": {"As": 0.0, "C": 1.83, "Si": 0.17}, "PBEsol on the mesh": {"As": 0.0, "C": 1.83, "Si": 0.17}}, "isotopes": {"⁷⁵As": {"I": "3/2", "γ/2π_MHz/T": 7.315, "Q_barn": 0.314, "natural_abundance_percent": 100.0, "tests_on_radicals": {"with s-like spin": {"all_electron_a_in_HSE06_MHz": 1127, "VASP's_error_percent": {"HSE06": 2, "r²SCAN": -3, "PBEsol": 3}}, "with pure p spin": {"all_electron_a_in_HSE06_MHz": -25.0, "VASP's_error_percent": {"HSE06": 43, "r²SCAN": 218, "PBEsol": -30}}, "VASP's_error_in_b_in_HSE06_percent": 1}}, "¹³C": {"I": "1/2", "γ/2π_MHz/T": 10.708, "natural_abundance_percent": 1.07, "tests_on_radicals": {"with s-like spin": {"all_electron_a_in_HSE06_MHz": 288, "VASP's_error_percent": {"HSE06": 1, "r²SCAN": 9, "PBEsol": 5}}, "with pure p spin": {"all_electron_a_in_HSE06_MHz": 83.2, "VASP's_error_percent": {"HSE06": 5, "r²SCAN": 40, "PBEsol": 19}}, "VASP's_error_in_b_in_HSE06_percent": 3}}, "²⁹Si": {"I": "1/2", "γ/2π_MHz/T": -8.465, "natural_abundance_percent": 4.6832, "tests_on_radicals": {"with s-like spin": {"all_electron_a_in_HSE06_MHz": -416, "VASP's_error_percent": {"HSE06": 1, "r²SCAN": -5, "PBEsol": 2}}, "with pure p spin": {"all_electron_a_in_HSE06_MHz": -145, "VASP's_error_percent": {"HSE06": 3, "r²SCAN": -15, "PBEsol": 8}}, "VASP's_error_in_b_in_HSE06_percent": -1}}}, "about_the_shells": "No symmetry was imposed on the runs. The approximate point group has those of the crystal's operations that keep the nearby atoms within 0.07 Å (0.2 Å in a flexible network, if its bonds match), and the main spins and their couplings within 15%, in HSE06 or on a mesh if one was run. Spins and tensors are averaged over it, since the supercell and its k-point often have less symmetry than the defect. Where they split like nuclei by more than that, the group found is too low. A shell is the nuclei of one element that lie about as far from the defect's middle and whose principal values match within about 5% of the largest, by symmetry or by chance. Its values are their mean, and its place, neighbours and axis are those of one of them. Only the defect's own atoms, those with the most spin and the most strongly coupled are given, and none that lies nearly as close to the defect's image in the next cell. The values are for one frozen structure, whose spin can be gathered on fewer atoms than ESR finds. A real centre that hops or tunnels between like distortions shows their average, and one on another of the host's sites may differ.", "approximate_point_group": "C1", "shells": [{"nucleus": "⁷⁵As", "count": 1, "role": "the defect's own", "place_Å": "0.77 1.30 -0.01", "from_the_nearest_atom_with_the_most_spin_Å": 4.88, "neighbours": "4 C at 1.82 to 1.95 Å", "spin_on_each_atom": {"HSE06": 0.001, "DD-PBE0": 0.002, "r²SCAN": 0.002, "PBEsol": 0.003, "PBEsol on the mesh": 0.003}, "spin_in_its_sphere_in_HSE06": {"d": 0.001}, "isotropic_a_MHz": {"HSE06": -1.06, "DD-PBE0": -0.63, "r²SCAN": -0.97, "PBEsol": -0.46, "PBEsol on the mesh": 0.25}, "axial_b_MHz": {"HSE06": 0.29, "DD-PBE0": 0.31, "r²SCAN": 0.32, "PBEsol": 0.38, "PBEsol on the mesh": 0.31}, "principal_values_in_HSE06_MHz": [-1.45, -1.26, -0.47], "axis_of_b_in_HSE06": "-0.34 0.67 0.66", "quadrupole_coupling_eQVzz/h_MHz": {"HSE06": -83.8, "DD-PBE0": -80.8, "r²SCAN": -78.6, "PBEsol": -74.4, "PBEsol on the mesh": -72.6}, "η_in_HSE06": 0.1}, {"nucleus": "¹³C", "count": 1, "place_Å": "-2.47 -0.33 -0.68", "from_the_nearest_atom_with_the_most_spin_Å": 3.4, "neighbours": "3 Si at 1.83 to 1.85 Å", "spin_on_each_atom": {"HSE06": 0.662, "DD-PBE0": 0.625, "r²SCAN": 0.647, "PBEsol": 0.554, "PBEsol on the mesh": 0.554}, "spin_in_its_sphere_in_HSE06": {"s": 0.029, "p": 0.327}, "isotropic_a_MHz": {"HSE06": 62.8, "DD-PBE0": 56.9, "r²SCAN": 83.1, "PBEsol": 47.1, "PBEsol on the mesh": 48.4}, "core's_part_of_a_in_HSE06_MHz": -32.7, "axial_b_MHz": {"HSE06": 28.5, "DD-PBE0": 27.2, "r²SCAN": 28.7, "PBEsol": 23.7, "PBEsol on the mesh": 23.6}, "principal_values_in_HSE06_MHz": [120, 34.8, 33.9], "axis_of_b_in_HSE06": "0.81 -0.48 0.34"}, {"nucleus": "¹³C", "count": 1, "role": "the one with the most spin in HSE06", "place_Å": "-0.78 -3.27 -0.68", "neighbours": "3 Si at 1.83 to 1.84 Å", "spin_on_each_atom": {"HSE06": 0.678, "DD-PBE0": 0.644, "r²SCAN": 0.665, "PBEsol": 0.573, "PBEsol on the mesh": 0.579}, "spin_in_its_sphere_in_HSE06": {"s": 0.028, "p": 0.334}, "isotropic_a_MHz": {"HSE06": 60.8, "DD-PBE0": 55.3, "r²SCAN": 82.1, "PBEsol": 46.0, "PBEsol on the mesh": 47.3}, "core's_part_of_a_in_HSE06_MHz": -33.5, "axial_b_MHz": {"HSE06": 29.2, "DD-PBE0": 28.0, "r²SCAN": 29.5, "PBEsol": 24.5, "PBEsol on the mesh": 24.8}, "principal_values_in_HSE06_MHz": [119, 32.1, 31.2], "axis_of_b_in_HSE06": "-0.01 0.94 0.33"}, {"nucleus": "¹³C", "count": 1, "place_Å": "-0.79 -1.31 2.03", "from_the_nearest_atom_with_the_most_spin_Å": 3.34, "neighbours": "3 Si at 1.80 to 1.81 Å", "spin_on_each_atom": {"HSE06": 0.214, "DD-PBE0": 0.24, "r²SCAN": 0.222, "PBEsol": 0.256, "PBEsol on the mesh": 0.265}, "spin_in_its_sphere_in_HSE06": {"s": 0.015, "p": 0.109}, "isotropic_a_MHz": {"HSE06": 40.0, "DD-PBE0": 40.0, "r²SCAN": 43.6, "PBEsol": 35.9, "PBEsol on the mesh": 38.1}, "core's_part_of_a_in_HSE06_MHz": -10.4, "axial_b_MHz": {"HSE06": 9.45, "DD-PBE0": 10.5, "r²SCAN": 9.93, "PBEsol": 10.7, "PBEsol on the mesh": 11.1}, "principal_values_in_HSE06_MHz": [58.9, 30.8, 30.3], "axis_of_b_in_HSE06": "0.09 0.04 0.99"}, {"nucleus": "²⁹Si", "count": 1, "place_Å": "-2.32 1.35 0.02", "from_the_nearest_atom_with_the_most_spin_Å": 4.92, "neighbours": "4 C at 1.83 to 1.90 Å", "spin_on_each_atom": {"HSE06": 0.007, "DD-PBE0": 0.008, "r²SCAN": 0.004, "PBEsol": 0.011, "PBEsol on the mesh": 0.013}, "spin_in_its_sphere_in_HSE06": {"s": -0.004, "p": -0.007, "d": 0.011}, "isotropic_a_MHz": {"HSE06": 16.9, "DD-PBE0": 15.1, "r²SCAN": 16.2, "PBEsol": 12.1, "PBEsol on the mesh": 9.57}, "axial_b_MHz": {"HSE06": 0.21, "DD-PBE0": 0.18, "r²SCAN": 0.19, "PBEsol": 0.07, "PBEsol on the mesh": 0.06}, "principal_values_in_HSE06_MHz": [17.4, 16.9, 16.6], "axis_of_b_in_HSE06": "0.86 -0.50 0.11"}, {"nucleus": "²⁹Si", "count": 1, "place_Å": "0.77 -3.95 0.02", "from_the_nearest_atom_with_the_most_spin_Å": 1.83, "neighbours": "4 C at 1.83 to 1.90 Å", "spin_on_each_atom": {"HSE06": 0.006, "DD-PBE0": 0.007, "r²SCAN": 0.003, "PBEsol": 0.011, "PBEsol on the mesh": 0.012}, "spin_in_its_sphere_in_HSE06": {"s": -0.004, "p": -0.008, "d": 0.011}, "isotropic_a_MHz": {"HSE06": 16.8, "DD-PBE0": 15.1, "r²SCAN": 16.3, "PBEsol": 12.1, "PBEsol on the mesh": 10.1}, "axial_b_MHz": {"HSE06": 0.18, "DD-PBE0": 0.14, "r²SCAN": 0.16, "PBEsol": 0.06, "PBEsol on the mesh": 0.05}, "principal_values_in_HSE06_MHz": [17.2, 16.7, 16.6], "axis_of_b_in_HSE06": "-0.05 0.98 0.18"}, {"nucleus": "²⁹Si", "count": 1, "place_Å": "-2.32 -3.96 0.02", "from_the_nearest_atom_with_the_most_spin_Å": 1.83, "neighbours": "4 C at 1.83 to 1.90 Å", "spin_on_each_atom": {"HSE06": 0.005, "DD-PBE0": 0.006, "r²SCAN": 0.002, "PBEsol": 0.009, "PBEsol on the mesh": 0.009}, "spin_in_its_sphere_in_HSE06": {"s": -0.004, "p": -0.008, "d": 0.01}, "isotropic_a_MHz": {"HSE06": 16.2, "DD-PBE0": 14.6, "r²SCAN": 15.9, "PBEsol": 11.9, "PBEsol on the mesh": 11.8}, "axial_b_MHz": {"HSE06": 0.25, "DD-PBE0": 0.19, "r²SCAN": 0.21, "PBEsol": 0.08, "PBEsol on the mesh": 0.12}, "principal_values_in_HSE06_MHz": [16.7, 16.0, 15.9], "axis_of_b_in_HSE06": "0.45 0.88 0.16"}, {"nucleus": "²⁹Si", "count": 1, "place_Å": "-0.77 -3.07 -2.51", "from_the_nearest_atom_with_the_most_spin_Å": 1.84, "neighbours": "4 C at 1.84 to 1.90 Å", "spin_on_each_atom": {"HSE06": 0.017, "DD-PBE0": 0.018, "r²SCAN": 0.013, "PBEsol": 0.02, "PBEsol on the mesh": 0.019}, "spin_in_its_sphere_in_HSE06": {"s": -0.003, "p": -0.006, "d": 0.013}, "isotropic_a_MHz": {"HSE06": 14.8, "DD-PBE0": 13.2, "r²SCAN": 14.5, "PBEsol": 10.4, "PBEsol on the mesh": 10.6}, "axial_b_MHz": {"HSE06": -0.68, "DD-PBE0": -0.67, "r²SCAN": -0.69, "PBEsol": -0.6, "PBEsol on the mesh": -0.57}, "principal_values_in_HSE06_MHz": [16.0, 15.0, 13.5], "axis_of_b_in_HSE06": "0.00 0.74 -0.67"}], "zero_field_splitting": {"about": "It's for H = D(Sz² − S(S+1)/3) + E(Sx² − Sy²), and has only the electrons' magnetic dipole interaction, in one spin-polarised determinant. That leaves out spin–orbit coupling, which matters beside heavier atoms, or where two spins share one atom or a diatomic. It isn't corrected for spin contamination, which can change it by tens of per cent. A D or an E under about 150 MHz can be wholly the supercell's, and where E is near D/3, D's sign means little. Unless symmetry makes it zero, a small E beside a large D is rough, and is given only as a bound. It missed its check against 8 measured centres in diamond, SiC and h-BN: HSE06's median error in D's size was 42%, with 6 too large, and PBEsol's was 23%.", "D_MHz": {"HSE06": -2402, "DD-PBE0": -2117, "r²SCAN": -2477, "PBEsol": -1736}, "axis_in_HSE06": "-0.49 0.87 0.02"}, "agreement_between_methods": {"about": "Each is against HSE06. The overlap is 1 − Σ|s − s′|/Σ(|s| + |s′|) over all atoms, and is 1 where their spins are the same. The counts and the mean are over the shells above that have a principal value of 5 MHz or more in HSE06, and the mean is of the changes' sizes, in the principal value whose axis lies nearest to that of HSE06's largest.", "DD-PBE0": {"overlap_of_the_atoms'_spins": 0.96, "shells_with_the_same_sign_of_a": "7 of 7", "same_strongest_shell": false, "mean_change_in_the_largest_principal_value_percent": 9}, "r²SCAN": {"overlap_of_the_atoms'_spins": 0.98, "shells_with_the_same_sign_of_a": "7 of 7", "same_strongest_shell": false, "mean_change_in_the_largest_principal_value_percent": 8}, "PBEsol": {"overlap_of_the_atoms'_spins": 0.89, "shells_with_the_same_sign_of_a": "7 of 7", "same_strongest_shell": false, "mean_change_in_the_largest_principal_value_percent": 23}}, "host_crystal": {"space_group": "P6_3mc", "primitive_cell_Å": ["3.0779 0.0000 0.0000", "-1.5390 2.6655 0.0000", "0.0000 0.0000 10.0772"], "supercell_matrix": [[0, 4, 0], [2, -1, -1], [-5, -2, 0]], "nearest_image_Å": 12.3}, "run_times": ["a rough start in PBEsol or PBEsol+U, an HSE06 relaxation, and the couplings in HSE06 and then in the three other methods, and in PBEsol on a mesh, in VASP (159 atoms): 3,196 s on 16 vCPUs (AMD EPYC).", "a rough start in PBEsol or PBEsol+U and an HSE06 relaxation of the other state, in VASP (159 atoms): 1,273 s on 16 vCPUs (Intel Xeon)."]}